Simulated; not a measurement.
{"material": "rutile TiO₂ with 1 Ga for Ti and 1 V for Ti in 16 formula units, in the lowest arrangement found, stress-free", "wanted": "its energy against competing phases", "series": ["rutile TiO₂ with 1 M for Ti and 1 V for Ti in 16 formula units, in the lowest arrangement found, stress-free: M changes", "rutile TiO₂ with 1 Ga for Ti in 16 formula units, made neutral, in the lowest arrangement found, stress-free: what makes it neutral changes", "rutile TiO₂ with 1 Ga for Ti and 1 M for Ti in 16 formula units, in the lowest arrangement found, stress-free: M changes", "rutile TiO₂ with n times 1 Ga for Ti and 1 V for Ti, in the lowest arrangement found, stress-free: the share changes"], "method": "Plane-wave PAW DFT in VASP 6.6.1 (a patched build, r10), at 0 K and without spin, in a neutral periodic cell, Ti₁₄GaVO₃₂. It has a cutoff of 600 eV, mostly the GW potentials, a correction for Pulay stress, and 8 k-points, moved a quarter of a step off Γ. The learned potential PET-MAD relaxed all 6 distinct arrangements of the added and missing atoms. It then searched for distortions from 190 shaken starts, and PBEsol relaxed its lowest 6 minima and went on from the lowest. The arrangements had two searches, of which the second and longer favoured symmetric ones, and replaced the first only if PBEsol put it 3 meV per formula unit lower. Each functional relaxed the atoms and the lattice itself, and went on downhill wherever a vibration at Γ was unstable, alone or with a strain, whose stiffness was taken from the learned potential. So only distortions with this cell's period were tried. Each other phase has its own search and relaxations, in a cell and on a k-mesh of its own. The α-PbO₂-type cell had no test of its vibrations in DFT. HSE06's energies are for the r²SCAN+rVV10 structures, as PBEsol's on a fine k-mesh plus the hybrid's change from it on a coarse one.", "definitions": "A formula unit is that of the undoped host, TiO₂, with its share of any added or missing atoms. Energies have no zero-point or thermal part, and no surfaces. A cell's framework is the bonds of the cations on Ti's sites, up to 1.3 times each one's mean length. The cell counts as its phase while it keeps most of the ideal framework's bonds, gains few others, and keeps roughly its shape, so it may be tilted, distorted, or rebuilt around a dopant. Coordinations are Hoppe's effective ones.", "known_errors": ["Against measurements, where the first method is judged by marks that were set beforehand.", "The enthalpy from undoped rutile to anatase, brookite and α-PbO₂-type TiO₂, in r²SCAN+rVV10, PBEsol, the LDA and HSE06: 3 changes are off by 169%, 287%, 240% and 305% of their mean size (mark 50%); the sign is right in 0, 0, 0 and 0 of 3 (mark 100%). That misses.", "Every method here puts undoped anatase, brookite and α-PbO₂-type TiO₂ below rutile, though all three are measured to lie above it.", "In four cases, finer k-meshes moved these energies by up to 1.5 meV per formula unit (6% of that difference), and HSE06's by up to 4 meV (1% of that one).", "A doped cell is one arrangement, and not an average over them. So the arrangement, and the cell's shape, can decide the sign of a change, and of a trend with the share.", "The learned potential slightly favours polar forms. Of the first 135 cells that were searched again from another seed, two ended lower, by 1 and 4 meV per formula unit. "], "the anatase phase's energy over the rutile one's, in meV per formula unit": {"r²SCAN+rVV10": 20.1, "PBEsol": -37.2, "LDA": -9.8, "HSE06": -65.9, "methods_agree_on_the_sign": "no"}, "the α-PbO₂-type phase's energy over the rutile one's, in meV per formula unit": {"r²SCAN+rVV10": -29.4, "PBEsol": -22.9, "LDA": -30.9, "HSE06": -9.1, "methods_agree_on_the_sign": "yes"}, "changes": {"from": "rutile TiO₂, stress-free", "the anatase phase's energy over the rutile one's, in meV per formula unit": {"r²SCAN+rVV10": 24.4, "PBEsol": 25.6, "LDA": 24.8, "HSE06": 25.4, "methods_agree_on_the_sign": "yes"}, "the α-PbO₂-type phase's energy over the rutile one's, in meV per formula unit": {"r²SCAN+rVV10": -2.8, "PBEsol": -0.5, "LDA": -2.4, "HSE06": -2.9, "methods_agree_on_the_sign": "too close to tell"}}, "each_phase_in_r²SCAN+rVV10": {"rutile": {"space_group": "Cm", "a_b_c_A": [4.583, 4.583, 2.948], "volume_per_formula_unit_A3": 30.96, "mean_bond_A_and_coordination": {"Ti": [1.947, 5.8], "V": [1.82, 4.8], "Ga": [1.969, 6.0]}, "framework's_bonds": {"ideal": 96, "lost": 0, "new": 0}, "largest_shift_from_an_ideal_site_A": 0.21, "HSE06_gap_eV": 3.02}, "anatase": {"space_group": "P1", "a_b_c_A": [3.762, 3.776, 9.521], "volume_per_formula_unit_A3": 33.82, "mean_bond_A_and_coordination": {"Ti": [1.943, 5.9], "V": [1.832, 5.2], "Ga": [1.964, 5.7]}, "framework's_bonds": {"ideal": 96, "lost": 0, "new": 0}, "largest_shift_from_an_ideal_site_A": 0.2, "HSE06_gap_eV": 3.41}, "α-PbO₂-type": {"space_group": "C2", "a_b_c_A": [4.524, 5.498, 4.878], "volume_per_formula_unit_A3": 30.33, "mean_bond_A_and_coordination": {"Ti": [1.937, 5.5], "Ga": [1.971, 5.9], "V": [1.804, 4.5]}, "framework's_bonds": {"ideal": 96, "lost": 0, "new": 0}, "largest_shift_from_an_ideal_site_A": 0.11, "HSE06_gap_eV": 3.59}}, "run_times": ["a search with the learned potential PET-MAD, 3 runs (48 atoms): 191 to 347 s each on 16 vCPUs (AMD EPYC).", "a search with the learned potential PET-MAD, 3 runs (48 atoms): 318 to 339 s each on 32 vCPUs (AMD EPYC, Intel Xeon).", "PBEsol relaxation in VASP, 21 runs (48 atoms): 101 to 1,265 s each on 32 vCPUs (AMD EPYC, Intel Xeon).", "PBEsol forces on displaced atoms in VASP, 25 runs (48 atoms): 1,147 to 3,743 s each on 32 vCPUs (AMD EPYC, Intel Xeon).", "r²SCAN+rVV10 relaxation in VASP, 5 runs (48 atoms): 603 to 2,909 s each on 32 vCPUs (AMD EPYC, Intel Xeon).", "PBEsol permittivity and Born charges by perturbation theory in VASP, 3 runs (48 atoms): 2,817 to 6,573 s each on 32 vCPUs (AMD EPYC, Intel Xeon).", "r²SCAN+rVV10 forces on displaced atoms in VASP, 14 runs (48 atoms): 965 to 2,119 s each on 32 vCPUs (AMD EPYC, Intel Xeon).", "r²SCAN+rVV10 forces on a crystal that slides across the grid in VASP, 3 runs (48 atoms): 1,980 to 3,840 s each on 16 vCPUs (AMD EPYC).", "r²SCAN+rVV10 relaxation under constant forces in VASP, 4 runs (48 atoms): 1,822 to 3,224 s each on 32 vCPUs (AMD EPYC).", "r²SCAN+rVV10 levels on a fine mesh in VASP (48 atoms): 1,484 s on 32 vCPUs (Intel Xeon).", "PBEsol relaxation under constant forces in VASP, 2 runs (48 atoms): 880 to 1,290 s each on 32 vCPUs (AMD EPYC).", "PBEsol levels on a fine mesh in VASP, 4 runs (48 atoms): 676 to 1,881 s each on 32 vCPUs (AMD EPYC, Intel Xeon).", "LDA relaxation in VASP, 3 runs (48 atoms): 180 to 1,032 s each on 32 vCPUs (AMD EPYC).", "LDA forces on displaced atoms in VASP, 10 runs (48 atoms): 125 to 1,794 s each on 32 vCPUs (AMD EPYC, Intel Xeon).", "LDA permittivity and Born charges by perturbation theory in VASP (48 atoms): 3,140 s on 32 vCPUs (AMD EPYC).", "LDA relaxation under constant forces in VASP, 2 runs (48 atoms): 766 to 903 s each on 32 vCPUs (Intel Xeon).", "LDA levels on a fine mesh in VASP (48 atoms): 825 s on 32 vCPUs (AMD EPYC).", "HSE06 single point in VASP, 3 runs (48 atoms): 1,527 to 2,049 s each on 32 vCPUs (AMD EPYC, Intel Xeon).", "dielectric-dependent hybrid single point in VASP (48 atoms): 1,198 s on 32 vCPUs (AMD EPYC)."]}